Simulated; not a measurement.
{"material": "rock-salt CaO with 4 Be for Ca in 16 formula units, with its cations in a quasi-random order, stress-free", "wanted": "its permittivity, soft modes and gap, as a capacitor's dielectric", "series": ["rock-salt MO with 4 Be for M in 16 formula units, with its cations in a quasi-random order, stress-free: M changes", "rock-salt CaO with n times 1 Be for Ca, with its cations in a quasi-random order, stress-free: the share changes", "rock-salt CaO with 4 M for Ca in 16 formula units, with its cations in a quasi-random order, stress-free: M changes"], "method": "Plane-wave PAW DFT in VASP 6.6.1 (a patched build, r10 and r13), at 0 K and without spin, in a neutral periodic cell, Ca₁₂Be₄O₁₆. It has a cutoff of 600 eV, mostly the GW potentials, a correction for Pulay stress, and 16 k-points, moved a quarter of a step off Γ. Its cations' order is the one in that cell whose pair correlations are nearest to a random alloy's. The learned potential PET-MAD searched for distortions from 198 shaken starts, and PBEsol relaxed its lowest 5 minima and went on from the lowest. As each Be can leave its site in many ways, the stress-free cell at first had three searches, of which a later one replaced the first only if PBEsol put it 3 meV per formula unit lower. As the cell repeats, its added Be atoms form endless rows of sites under 4 Å apart. Each functional relaxed the atoms and the lattice itself, and went on downhill wherever a vibration at Γ was unstable, alone or with a strain, whose stiffness was taken from the learned potential. So only distortions with this cell's period were tried. PBEsol then relaxed the cell again from the lowest minimum of at least eight more searches, each four times as long as the first and from another seed. The other functionals relaxed PBEsol's lowest too, and each kept its own lowest. Lower forms may remain. Force constants are by central differences: along all 93 directions in PBEsol, and along the soft and polar ones (17 in r²SCAN+rVV10 and 24 in the LDA) in the others, with PBEsol's between the rest. Optical permittivities and Born charges are by perturbation theory, which VASP doesn't have for meta-GGAs. So each permittivity that is labelled r²SCAN+rVV10 has that functional's structure and forces, but PBEsol's optical part and Born charges on that structure. For fields of 1 MV/cm, the atoms are relaxed at fixed strain under the field's forces on their zero-field Born charges, with the symmetry that the field leaves. Gaps are on a finer mesh through Γ. A hybrid's is for the r²SCAN+rVV10 structure, as PBEsol's gap there plus the hybrid's change from it on a coarse mesh. The dielectric-dependent hybrid is PBE0 with its share of exact exchange set to 1 over PBEsol's mean optical permittivity there.", "definitions": "Permittivities are relative and at fixed strain, for one domain with classical ions at 0 K, and have no part from moving walls, hopping defects or carriers. a, b and c are the conventional axes of the ideal rock-salt structure, as this cell deforms them. Where it shears them, values along a, b and c are along the three perpendicular directions that lie nearest to them. A mean is a third of the trace. A numerical range is for every force constant being 0.1 eV/Å² stiffer or softer, and a permittivity is given as over a value where a direction that carries a dipole is too flat to resolve. The permittivity between two fields is the change in electric displacement over the change in field, each applied to the relaxed cell. An axis's soft mode is the lowest transverse vibration that gives at least a tenth of the ions' permittivity along it, or else the one that gives most. Where several give about a tenth, a slight change in the forces can change which that is. A negative frequency is an imaginary one. A polar distortion is one that allows a polarisation which the ions on their ideal sites wouldn't, and may be only a dopant's off-centring. Shifts are from the nearest ideal sites, less the anions' mean shift. Their polarisation has no part from the electrons, and includes that of the atoms that move around a dopant or vacancy, which isn't ferroelectricity. Space groups hold within 0.012 Å, and coordinations are Hoppe's effective ones. A cell's framework is the bonds of the cations on Ca's sites, up to 1.3 times each one's mean length. The cell counts as its phase while it keeps most of the ideal framework's bonds, gains few others, and keeps roughly its shape, so it may be tilted, distorted, or rebuilt around a dopant.", "known_errors": ["Against measurements, where the first method is judged by marks that were set beforehand. In these checks alone, a cell with any polar distortion counts as having a 1/ε of 0, since none of the measured crystals is ferroelectric.", "1/ε of rock-salt oxides at room temperature, in r²SCAN+rVV10, PBEsol and the LDA: 4 values are off by a mean 20%, 32% and 29%, or with signs −18%, −32% and −27% (mark 20%). That passes.", "1/ε between undoped oxides or their axes, in r²SCAN+rVV10, PBEsol and the LDA: 20 changes are off by 23%, 24% and 26% of their mean size (mark 50%); the sign is right in 20, 20 and 20 of 20 (mark 80%). That passes. Scored again afterwards, with each polar cell's own permittivity: 20 changes are off by 24%, 26% and 26% of their mean size; the sign is right in 20, 19 and 20 of 20.", "1/ε with doping or alloying, in rutile, perovskites and MgO, where Al in rutile has only a sign, in r²SCAN+rVV10, PBEsol and the LDA: 7 changes are off by 132%, 122% and 136% of their mean size (mark 50%); the sign is right in 8, 5 and 7 of 10 (mark 80%). That misses. Scored again afterwards, with each polar cell's own permittivity: 7 changes are off by 62%, 72% and 63% of their mean size; the sign is right in 8, 6 and 7 of 10.", "The permittivity in a field has no check against measurements for such oxides.", "Undoped oxides' soft modes at room temperature, in r²SCAN+rVV10, PBEsol and the LDA: 11 values are off by a mean 17%, 27% and 15%, or with signs −14%, −27% and −9% (mark 15%). That misses.", "Undoped oxides' lattice constants at room temperature, in r²SCAN+rVV10, PBEsol and the LDA: 12 values are off by a mean 0.2%, 0.3% and 1.2%, or with signs −0.2%, −0.3% and −1.2% (mark 0.5%). That passes.", "Undoped oxides' optical permittivity, which for the first method is PBEsol's on its structure, in r²SCAN+rVV10, PBEsol and the LDA: 7 values are off by a mean 15%, 16% and 15%, or with signs 15%, 16% and 15% (mark 10%). That misses.", "Undoped oxides' gaps, mostly optical ones, in HSE06, the dielectric-dependent hybrid, r²SCAN+rVV10, PBEsol and the LDA: 18 values are off by a mean 8%, 6%, 29%, 42% and 40%, or with signs −2.6%, 3.0%, −29%, −42% and −40% (mark 10%); 11 changes are off by 38%, 20%, 38%, 48% and 43% of their mean size (mark 50%); the sign is right in 10, 11, 10, 9 and 10 of 11 (mark 80%). That passes.", "A finer k-mesh moved a soft mode's force constant by up to 0.1 eV/Å² in rutile, anatase and SrTiO₃, which is about 3% of a permittivity of 100, and 30% of one of 1,000. Equivalent axes can differ by as much. Four cases were repeated whole on finer meshes, which moved their gaps by under 1%.", "In the first 63 repeats in Quantum ESPRESSO, with other potentials, PBEsol's 1/ε differed by a median 3%. Soft crystals differed more: KTaO₃'s permittivity was about 330 here and 2,500 there, and BaO's 109 and 75.", "A doped cell is one arrangement, and not an average over them. So the arrangement, and the cell's shape, can decide the sign of a change, and of a trend with the share.", "The learned potential slightly favours polar forms. Of the first 135 cells that were searched again from another seed, two ended lower, by 1 and 4 meV per formula unit. "], "static_permittivity_along_a_b_c": {"r²SCAN+rVV10": [11.2, 10.0, 11.2], "PBEsol": [12.2, 10.7, 12.1], "LDA": [11.5, 10.3, 11.5]}, "mean_static_permittivity": {"r²SCAN+rVV10": 10.8, "PBEsol": 11.7, "LDA": 11.1}, "optical_permittivity_along_a_b_c": {"PBEsol on the r²SCAN+rVV10 structure": [3.54, 3.51, 3.51], "PBEsol": [3.54, 3.51, 3.5], "LDA": [3.57, 3.55, 3.54]}, "along a (the most polarisable axis in PBEsol)": {"static_permittivity's_numerical_range": {"r²SCAN+rVV10": [11.1, 11.4], "PBEsol": [12.0, 12.4], "LDA": [11.3, 11.6]}, "permittivity_between_fields_of_±1_MV_per_cm": {"r²SCAN+rVV10": 11.2, "PBEsol": 12.2, "LDA": 11.5}, "polarisation_gained_in_each_field_uC_per_cm2": {"r²SCAN+rVV10": [0.9, 0.9], "PBEsol": [0.99, 0.99], "LDA": [0.93, 0.93]}, "energy_stored_in_each_field_J_per_cm3": {"r²SCAN+rVV10": [0.45, 0.45], "PBEsol": [0.49, 0.5], "LDA": [0.46, 0.46]}}, "soft_mode_along_a_b_c_per_cm": {"r²SCAN+rVV10": [226, 366, 329], "PBEsol": [348, 356, 319], "LDA": [218, 305, 311]}, "its_share_of_the_ions'_permittivity": {"r²SCAN+rVV10": [0.07, 0.08, 0.14], "PBEsol": [0.07, 0.07, 0.12], "LDA": [0.07, 0.09, 0.16]}, "the_cell's_lowest_and_highest_optical_vibration_per_cm": {"PBEsol": [110, 984]}, "gap_eV": {"r²SCAN+rVV10": 4.66, "PBEsol": 4.07, "LDA": 4.18, "HSE06": 5.71, "dielectric-dependent hybrid": 6.75}, "dielectric-dependent_hybrid's_share_of_exact_exchange": 0.284, "space_group": {"r²SCAN+rVV10": "P1, whose arrangement is itself polar", "PBEsol": "P1, whose arrangement is itself polar", "LDA": "P1, whose arrangement is itself polar"}, "a_b_c_A": {"r²SCAN+rVV10": [4.719, 4.673, 4.75], "PBEsol": [4.718, 4.664, 4.745], "LDA": [4.652, 4.61, 4.677]}, "angles_deg": {"r²SCAN+rVV10": [94.5, 88.2, 91.3], "PBEsol": [94.4, 88.2, 91.3], "LDA": [94.2, 88.3, 91.2]}, "volume_per_formula_unit_A3": {"r²SCAN+rVV10": 26.08, "PBEsol": 26.01, "LDA": 24.99}, "mean_polar_shift_of_Ca_along_a_b_c_A": {"r²SCAN+rVV10": [0.058, -0.015, -0.037], "PBEsol": [0.057, -0.015, -0.035], "LDA": [0.056, -0.014, -0.037]}, "polarisation_of_the_ions'_shifts_by_formal_charges_uC_per_cm2": {"r²SCAN+rVV10": 15.4, "PBEsol": 15.3, "LDA": 15.6}, "what_explains_them_in_r²SCAN+rVV10": {"by_element": {"Be": {"mean_bond_A": 1.578, "shortest_bond_A": 1.513, "coordination": 3.0, "largest_shift_A": 1.43, "mean_PBEsol_born_charge_along_a_b_c_e": [1.73, 1.73, 1.47]}, "Ca": {"mean_bond_A": 2.356, "shortest_bond_A": 2.212, "coordination": 5.6, "largest_shift_A": 0.42, "mean_PBEsol_born_charge_along_a_b_c_e": [2.33, 2.31, 2.32]}, "O": {"largest_shift_A": 0.72, "mean_PBEsol_born_charge_along_a_b_c_e": [-2.18, -2.16, -2.11]}}, "framework's_bonds": {"ideal": 96, "lost": 12, "new": 0}, "valence_edge": {"over_the_mean_potential_at_the_oxygen_cores_eV": 121.31, "elements'_shares": {"O": 0.94, "Ca": 0.06}}, "conduction_edge": {"over_the_mean_potential_at_the_oxygen_cores_eV": 125.96, "elements'_shares": {"Ca": 0.63, "O": 0.27, "Be": 0.1}}}, "changes": {"from": "rock-salt CaO, stress-free", "1000 over the mean static permittivity": {"r²SCAN+rVV10": 21.8, "PBEsol": 22.1, "LDA": 23.1, "methods_agree_on_the_sign": "yes"}, "the permittivity between fields of ±1 MV/cm along the most polarisable axis": {"r²SCAN+rVV10": -3.0, "PBEsol": -3.5, "LDA": -3.4, "methods_agree_on_the_sign": "yes"}, "the gap, in eV": {"r²SCAN+rVV10": 0.5, "PBEsol": 0.53, "LDA": 0.74, "HSE06": 0.37, "dielectric-dependent hybrid": 0.58, "methods_agree_on_the_sign": "yes"}}, "r²SCAN+rVV10_structure": {"cell_A": [[4.739, 4.432, 4.635], [4.591, 4.8, -4.856], [-4.844, 4.906, -5.004]], "fractional_positions": {"Be": "0.2769 0.0993 0.7659; 0.0313 0.9657 0.8613; 0.9875 0.7572 0.6066; 0.7499 0.4898 0.9055", "Ca": "0.0220 0.2137 0.3003; 0.2037 0.2629 0.9992; 0.9860 0.4952 0.5008; 0.5460 0.2579 0.7552; 0.2253 0.5128 0.2373; 0.2648 0.7402 0.4929; 0.5446 0.9663 0.5317; 0.7306 0.0228 0.2161; 0.7401 0.2518 0.4805; 0.4834 0.7621 0.2479; 0.4446 0.5451 0.9797; 0.7493 0.7632 0.0013", "O": "0.9897 0.9582 0.5006; 0.0620 0.1598 0.7559; 0.9645 0.4740 0.0234; 0.4741 0.0241 0.9680; 0.2759 0.9985 0.2862; 0.4895 0.4943 0.4780; 0.9926 0.7294 0.2691; 0.1965 0.5421 0.7335; 0.2749 0.2083 0.5675; 0.4776 0.2604 0.2356; 0.7972 0.0071 0.7723; 0.5484 0.7025 0.7692; 0.2299 0.7610 0.0156; 0.7366 0.5084 0.2493; 0.7289 0.2997 0.0005; 0.7756 0.7661 0.4932"}}, "run_times": ["a search with the learned potential PET-MAD, 5 runs (8 to 32 atoms): 34 to 179 s each on 16 vCPUs (AMD EPYC).", "a search with the learned potential PET-MAD, 25 runs (32 atoms): 107 to 341 s each on 32 vCPUs (AMD EPYC, Intel Xeon).", "PBEsol relaxation in VASP, 32 runs (32 atoms): 78 to 425 s each on 32 vCPUs (AMD EPYC, Intel Xeon).", "PBEsol forces on displaced atoms in VASP, 28 runs (32 atoms): 810 to 3,077 s each on 32 vCPUs (AMD EPYC, Intel Xeon).", "r²SCAN+rVV10 relaxation in VASP, 9 runs (32 atoms): 364 to 1,265 s each on 32 vCPUs (AMD EPYC, Intel Xeon).", "PBEsol permittivity and Born charges by perturbation theory in VASP, 4 runs (32 atoms): 717 to 906 s each on 32 vCPUs (AMD EPYC).", "r²SCAN+rVV10 forces on displaced atoms in VASP, 28 runs (32 atoms): 477 to 1,098 s each on 32 vCPUs (AMD EPYC, Intel Xeon).", "LDA relaxation in VASP, 8 runs (32 atoms): 63 to 656 s each on 32 vCPUs (AMD EPYC, Intel Xeon).", "LDA forces on displaced atoms in VASP, 17 runs (32 atoms): 140 to 921 s each on 32 vCPUs (AMD EPYC, Intel Xeon).", "r²SCAN+rVV10 relaxation under constant forces in VASP, 4 runs (32 atoms): 831 to 984 s each on 32 vCPUs (AMD EPYC, Intel Xeon).", "PBEsol relaxation under constant forces in VASP, 4 runs (32 atoms): 152 to 340 s each on 32 vCPUs (AMD EPYC, Intel Xeon).", "LDA permittivity and Born charges by perturbation theory in VASP, 2 runs (32 atoms): 740 to 788 s each on 32 vCPUs (AMD EPYC, Intel Xeon).", "LDA relaxation under constant forces in VASP, 4 runs (32 atoms): 164 to 249 s each on 32 vCPUs (AMD EPYC, Intel Xeon).", "r²SCAN+rVV10 levels on a fine mesh in VASP (32 atoms): 473 s on 32 vCPUs (AMD EPYC).", "PBEsol levels on a fine mesh in VASP, 4 runs (32 atoms): 136 to 306 s each on 32 vCPUs (AMD EPYC, Intel Xeon).", "LDA levels on a fine mesh in VASP (32 atoms): 188 s on 32 vCPUs (Intel Xeon).", "HSE06 single point in VASP, 5 runs (8 to 32 atoms): 30 to 1,175 s each on 32 vCPUs (AMD EPYC, Intel Xeon).", "dielectric-dependent hybrid single point in VASP (32 atoms): 1,177 s on 32 vCPUs (Intel Xeon).", "a relaxation with the learned potential PET-MAD (32 atoms): 45 s on 8 vCPUs (Intel Xeon).", "PBEsol relaxation in VASP, 4 runs (8 to 16 atoms): 9 to 160 s each on 16 vCPUs (AMD EPYC).", "PBEsol forces on displaced atoms in VASP (16 atoms): 248 s on 16 vCPUs (AMD EPYC).", "r²SCAN+rVV10 relaxation in VASP, 2 runs (8 to 16 atoms): 57 to 951 s each on 16 vCPUs (AMD EPYC, Intel Xeon).", "PBEsol permittivity and Born charges by perturbation theory in VASP (16 atoms): 528 s on 16 vCPUs (AMD EPYC).", "r²SCAN+rVV10 forces on displaced atoms in VASP (16 atoms): 694 s on 16 vCPUs (AMD EPYC).", "LDA relaxation in VASP, 2 runs (8 to 16 atoms): 5 to 184 s each on 16 vCPUs (AMD EPYC, Intel Xeon).", "LDA forces on displaced atoms in VASP (16 atoms): 131 s on 16 vCPUs (AMD EPYC).", "PBEsol levels on a fine mesh in VASP, 2 runs (8 to 16 atoms): 25 to 185 s each on 16 vCPUs (AMD EPYC)."]}